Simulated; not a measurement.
{"reaction": "[Ce(H₂O)₉]⁴⁺ + C₂H₃O₂⁻ ⇌ [Ce(C₂H₄O₂)(OH)(H₂O)₇]³⁺ + H₂O", "what": "Binding of C₂H₃O₂⁻, to give Ce(IV) with 1 × acetate, at a net charge of +3", "ligand": {"name": "acetate", "as_a_neutral_molecule": "C₂H₄O₂", "SMILES_without_its_movable_protons,_and_with_its_donors_numbered": "[O-:1]C(C)=[O:2]"}, "about": "An equilibrium in water at 25 °C and infinite dilution, of the sort that decides what wet etches, cleans and polishes dissolve and keep in solution. A complex here has one central atom, and is given in its lowest form found, with whatever number of bound waters that has. Ions and ligands are crossed to fill series, so many of these species would really precipitate, polymerise or react further, or form too slowly to be seen, and none of that is considered.", "series": ["Binding of C₂H₃O₂⁻, to give M(IV) with 1 × acetate, at a net charge of +3", "Binding of L, with a charge of −1, to give Ce(IV) with 1 × L, at a net charge of +3", "Binding of C₂H₃O₂⁻, to give Ce(IV) with n × acetate, at a net charge of +4 − n"], "method": {"solvent": "There are two models of the water, both inside a continuum. The fuller one gives each solute 12 explicit outer waters, beyond any that are bound to its centre. The other has no outer waters. The continuum has no hydrogen bonds, and hydrates small or highly charged ions too weakly, so without outer waters a reaction that neutralises charge is often too favourable by many powers of ten.", "structures": "The learned potential OrbMol-v2, with a cheap continuum and corrections from DFT, searched the number of bound waters, the donors, the protons' places, the shape and the conformation. The lowest forms were then relaxed in B3LYP-D4 by PySCF, in C-PCM water with SMD's radii, with def2-SVP on H to F, def2-TZVP on heavier atoms (less the main groups' f functions), and diffuse functions on N, chalcogens and halogens. They were ranked by their free energy in ωB97M-V, the main method, less 8 kJ/mol for each bound water, which is our estimate of its gain from outer waters. The lowest was given outer waters, as were any close second and any likely form with one or two more bound waters, which may last only among outer ones. The lowest of those was then taken, by that method and the potential's vibrations, or by DFT's own where those were in doubt. It's used in every method. The model with no outer waters uses the form from which that cluster was begun, which needn't be its own lowest. Except under its clusters, a species is described below as it is with no outer waters.", "outer_waters": "The learned potential searched about 250 arrangements of the outer waters on that form, and B3LYP-D4 relaxed the whole of the likeliest cluster in which the solute keeps its protons and ligands. Its vibrations are from one-sided differences of DFT's forces, less the potential's estimate of their anharmonic error. A solute X has the chemical potential of X(H₂O)₁₂, less that of (H₂O)₁₂ at a twelfth of the liquid's concentration. One minimum so stands for the liquid's many arrangements. Bound waters may come off as it relaxes, which leaves more than 12 outer ones, and those further ones are subtracted at water's own chemical potential. The solute's conformation isn't searched again among the waters, so it may keep an inner hydrogen bond that they would really open. A free ligand, or an ion with only water's ligands, usually has the mean of two or three independent searches. Any CCSD(T) value with outer waters is ωB97M-V's, plus what CCSD(T) changes in the reaction without them, in which each proton is for this counted as H₃O⁺ less H₂O. There is none if a species has another form among the waters.", "free_energies": "All methods share the terms for nuclear motion: a rigid rotor with B3LYP-D4's unscaled harmonic vibrations, from differences of its forces, with Grimme's free-rotor entropy for modes under about 100 cm⁻¹. Small imaginary wavenumbers, which waters' nearly free turns often give, count as real. The terms include the spin's multiplicity and the symmetry number, which for a complex and its clusters is that of its donors on the nearest ideal polyhedron, halved if it's chiral and its ligand isn't. A linear complex has the whole molecule's, if that is larger. Other forms, conformers and orbital degeneracy aren't counted. Solutes are at 1 mol/L, and water is the pure liquid.", "stand_ins": "So it searched again, with a closed-shell element standing in for the centre, for the outer waters of [Ce(H₂O)₉]⁴⁺, and for the forms and outer waters of [Ce(C₂H₄O₂)(OH)(H₂O)₇]³⁺. DFT relaxed both results with the real element, and the second was taken if it was clearly lower or a new form.", "energies": "Final energies are single points by PySCF, in the def2-TZVPD basis with density fitting, in SMD's continuum of water at 25 °C, with SMD18's radii for Br and I and at least 2 Å for each metal. Elements past Kr have def2's scalar-relativistic core potentials, and there is no other relativity, no spin–orbit coupling and no counterpoise correction. The second continuum is C-PCM, with 1.2 times the van der Waals radii (1.32 Å for H, and at least 2.4 Å for metals) and no surface tensions. The values in a vacuum are on the same structures. There most ions with two or more negative charges don't bind their last electrons, which only the basis holds in. Ce has def2-TZVP, with no diffuse functions.", "water": "With outer waters, a water molecule's chemical potential is the step from (H₂O)₁₂ to (H₂O)₁₃, by the means of about 16 searches of each. Without them, it's that of one molecule in the continuum, at 55.34 mol/L.", "properties": "Charges, spins and Wiberg's bond orders are of ωB97M-V's orbitals in SMD, in intrinsic atomic orbitals that are built on the free atoms' Hartree–Fock orbitals. The frontier levels are that calculation's too, where the lowest empty one is often a diffuse state, and the dipole is about the centre of mass.", "tests": "Of 464 species that were searched again with twice the starts, 13 came out over 14 kJ/mol lower with outer waters, which is 2.5 powers of ten in a constant, and 13 as much higher. The largest fall was 25 kJ/mol. Of 925 searches of outer waters on ions that had several, 1 ended over 25 kJ/mol above their middle one, or the lower of two. Such a stray is left out, but wouldn't be noticed in a complex with a ligand, which nearly always has only one. In 189 reactions with no outer waters, ωB97M-V/def2-QZVPPD was 2.9 kJ/mol from the main method on average (4.2% of their free energies' mean size). In 189 reactions with no outer waters, ωB97M-V by Psi4 was 0.9 kJ/mol from the main method on average (1.3% of their free energies' mean size).", "runs": "The runs below include those on rival forms, whose warnings needn't apply to the forms that are used."}, "results": [{"model": "with 12 outer waters", "equation": "[Ce(H₂O)₉]⁴⁺ + C₂H₃O₂⁻ ⇌ [Ce(C₂H₄O₂)(OH)(H₂O)₇]³⁺ + H₂O", "known_error": "Against 553 binding constants that were measured, or follow from measured constants, ωB97M-V's values with 12 outer waters were 2.5 powers of ten off on average (50% of their mean size), with a mean error of +1.8. The other methods' average misses were: PBE0-D3(BJ) 3.3, r²SCAN-D4 2.9, CCSD(T) 2.5 (on 131). Between like-charged cases that differ only in the ion or the ligand, the 2741 changes were off by 67% of their measured mean size, and 92% of the 1754 of a power of ten or more had the right sign. Within one oxidation state, the 2708 changes were off by 67% of their measured mean size, and 92% of the 1736 of a power of ten or more had the right sign. The check of ωB97M-V, whose marks were 2 powers of ten, 50% and 85%, was missed. For the 270 with a ligand that we class, like this one, as binding by one donor, the mean error was +0.3, with a standard deviation of 1.9. For the 3 with this case's charges, the mean error was +0.4. For the 17 with this ligand, the mean error was +0.6, with a standard deviation of 1.3. Too few have this ion to give an error for those.", "scatter": "Independent searches of one solute's outer waters scatter by about 6 kJ/mol, which here is a standard deviation of about 1.4 in the value.", "log₁₀ K of binding": {"ωB97M-V": 4.7, "PBE0-D3(BJ)": 6.7, "r²SCAN-D4": 5.6}, "agreement": "The 3 methods agree in sign, and span 2.0, or 43% of ωB97M-V's value. They share the structures and the model of the water, whose errors aren't in that spread."}, {"model": "with no outer waters", "equation": "[Ce(H₂O)₉]⁴⁺ + C₂H₃O₂⁻ ⇌ [Ce(C₂H₄O₂)(OH)(H₂O)₇]³⁺ + H₂O", "known_error": "Against 553 binding constants that were measured, or follow from measured constants, ωB97M-V's values with no outer waters were 9.3 powers of ten off on average (185% of their mean size), with a mean error of +9.3. The other methods' average misses were: PBE0-D3(BJ) 10.0, r²SCAN-D4 10.1, LC-ωPBE-D3(BJ) 10.4, CCSD(T) 9.1 (on 188). Between like-charged cases that differ only in the ion or the ligand, the 2741 changes were off by 121% of their measured mean size, and 93% of the 1754 of a power of ten or more had the right sign. Within one oxidation state, the 2708 changes were off by 120% of their measured mean size, and 93% of the 1736 of a power of ten or more had the right sign. The check of ωB97M-V, whose marks were 2 powers of ten, 50% and 85%, was missed. For the 270 with a ligand that we class, like this one, as binding by one donor, the mean error was +6.9, with a standard deviation of 5.1. For the 3 with this case's charges, the mean error was +13.9. For the 17 with this ligand, the mean error was +5.8, with a standard deviation of 2.4. Too few have this ion to give an error for those.", "log₁₀ K of binding": {"ωB97M-V": 15.0, "PBE0-D3(BJ)": 15.7, "r²SCAN-D4": 15.4, "LC-ωPBE-D3(BJ)": 16.4}, "agreement": "The 4 methods agree in sign, and span 1.4, or 9% of ωB97M-V's value. They share the structures and the model of the water, whose errors aren't in that spread.", "in_another_continuum": {"ωB97M-V in C-PCM": 29.9}}], "free_energy's_parts_kJ_per_mol": {"ωB97M-V energy in a vacuum": -1771.6, "ωB97M-V SMD solvation": 1672.7, "B3LYP-D4 nuclear motion, with spin and symmetry": 13.2, "total with no outer waters": -85.6, "ωB97M-V change to the model with outer waters": 58.9, "total with 12 outer waters": -26.7}, "species": [{"species": "[Ce(H₂O)₉]⁴⁺", "spin": "singlet", "coordination_number": 9, "shape": "tricapped trigonal prismatic", "bonds_to_the_centre": [{"donor": "H₂O", "B3LYP-D4_lengths_Å": [2.429, 2.435, 2.435, 2.436, 2.44, 2.449, 2.452, 2.456, 2.459], "ωB97M-V_bond_orders": [0.47, 0.47, 0.47, 0.47, 0.46, 0.46, 0.44, 0.44, 0.44]}], "ωB97M-V_charges_e": {"Ce": 1.57, "H₂O, on average": 0.27}, "most_positive_proton": {"on": "O", "ωB97M-V_charge_e": 0.445, "B3LYP-D4_bond_length_Å": 0.973}, "ωB97M-V_levels_eV": {"highest filled": -12.824, "lowest empty": -3.709}, "ωB97M-V_dipole_D": 1.84, "ωB97M-V_SMD_solvation_energy_kJ_per_mol": -3161.9, "B3LYP-D4_zero_point_energy_kJ_per_mol": 577.0, "symmetry_number": 6, "searched": {"relaxations by the learned potential": 264, "constitutions ranked by DFT": 10, "forms that DFT began to relax": 6}, "other_forms": [{"form": "[Ce(H₂O)₈]⁴⁺", "spin": "singlet", "shape": "square antiprismatic", "donors": {"H₂O": 8}, "free_energy_above_it_with_no_outer_waters_kJ_per_mol": {"ωB97M-V": 5.7, "PBE0-D3(BJ)": -0.1, "r²SCAN-D4": 8.8, "LC-ωPBE-D3(BJ)": -2.1}}], "forms_compared_with_outer_waters": {"about": "Each is from its own search, and as DFT left it. Their free energies are by ωB97M-V and the learned potential's vibrations, and are unsure by about 10 kJ/mol. ", "forms": [{"form": "[Ce(H₂O)₉]⁴⁺", "spin": "singlet", "shape": "tricapped trigonal prismatic", "donors": {"H₂O": 9}, "free_energy_kJ_per_mol": 0}, {"form": "[Ce(H₂O)₈]⁴⁺", "spin": "singlet", "shape": "square antiprismatic", "donors": {"H₂O": 8}, "free_energy_kJ_per_mol": 7}]}, "its_clusters_with_outer_waters": [{"hydrogen_bonds_given_to_the_outer_waters": 18, "hydrogen_bonds_taken_from_them": 1, "ωB97M-V_charge_on_them_e": 1.22, "B3LYP-D4_bonds_to_the_centre_Å": {"H₂O": [2.387, 2.39, 2.406, 2.432, 2.459, 2.478, 2.481, 2.488, 2.496]}, "ωB97M-V_chemical_potential_less_that_with_no_outer_waters_kJ_per_mol": -79.1}, {"hydrogen_bonds_given_to_the_outer_waters": 18, "hydrogen_bonds_taken_from_them": 1, "ωB97M-V_charge_on_them_e": 1.19, "B3LYP-D4_bonds_to_the_centre_Å": {"H₂O": [2.365, 2.428, 2.446, 2.448, 2.453, 2.468, 2.47, 2.48, 2.505]}, "ωB97M-V_chemical_potential_less_that_with_no_outer_waters_kJ_per_mol": -78.7}]}, {"species": "C₂H₃O₂⁻", "spin": "singlet", "ωB97M-V_most_negative_donor's_charge_e": -0.8, "ωB97M-V_levels_eV": {"highest filled": -9.431, "lowest empty": 1.207}, "ωB97M-V_dipole_D": 5.56, "ωB97M-V_SMD_solvation_energy_kJ_per_mol": -301.2, "B3LYP-D4_zero_point_energy_kJ_per_mol": 126.5, "symmetry_number": 1, "searched": {"relaxations by the learned potential": 132, "constitutions ranked by DFT": 1, "forms that DFT began to relax": 1}, "its_clusters_with_outer_waters": [{"hydrogen_bonds_given_to_the_outer_waters": 0, "hydrogen_bonds_taken_from_them": 5, "ωB97M-V_charge_on_them_e": -0.38, "ωB97M-V_chemical_potential_less_that_with_no_outer_waters_kJ_per_mol": -10.3}, {"hydrogen_bonds_given_to_the_outer_waters": 0, "hydrogen_bonds_taken_from_them": 6, "ωB97M-V_charge_on_them_e": -0.39, "ωB97M-V_chemical_potential_less_that_with_no_outer_waters_kJ_per_mol": -15.6}, {"hydrogen_bonds_given_to_the_outer_waters": 0, "hydrogen_bonds_taken_from_them": 5, "ωB97M-V_charge_on_them_e": -0.39, "ωB97M-V_chemical_potential_less_that_with_no_outer_waters_kJ_per_mol": -14.6}]}, {"species": "[Ce(C₂H₄O₂)(OH)(H₂O)₇]³⁺", "spin": "singlet", "coordination_number": 9, "shape": "capped square antiprismatic", "bonds_to_the_centre": [{"donor": "carboxyl O of C₂H₄O₂", "B3LYP-D4_lengths_Å": [2.453], "ωB97M-V_bond_orders": [0.42]}, {"donor": "OH", "B3LYP-D4_lengths_Å": [2.055], "ωB97M-V_bond_orders": [1.38]}, {"donor": "H₂O", "B3LYP-D4_lengths_Å": [2.496, 2.534, 2.542, 2.553, 2.553, 2.56, 2.564], "ωB97M-V_bond_orders": [0.39, 0.35, 0.35, 0.35, 0.34, 0.34, 0.32]}], "ωB97M-V_charges_e": {"Ce": 1.45, "C₂H₄O₂": 0.19, "H₂O, on average": 0.21, "OH": -0.14}, "the_ligands'_movable_protons_are_on": {"carboxyl O": 1}, "most_positive_proton": {"on": "O", "ωB97M-V_charge_e": 0.443, "B3LYP-D4_bond_length_Å": 0.972}, "ωB97M-V_levels_eV": {"highest filled": -11.613, "lowest empty": -2.438}, "ωB97M-V_dipole_D": 10.84, "ωB97M-V_SMD_solvation_energy_kJ_per_mol": -1759.5, "B3LYP-D4_zero_point_energy_kJ_per_mol": 642.5, "symmetry_number": 0.5, "searched": {"relaxations by the learned potential": 704, "constitutions ranked by DFT": 90, "forms that DFT began to relax": 22}, "other_forms": [{"form": "[Ce(C₂H₃O₂)(H₂O)₈]³⁺", "spin": "singlet", "shape": "capped square antiprismatic", "donors": {"carboxyl O of C₂H₃O₂": 1, "H₂O": 8}, "free_energy_above_it_with_no_outer_waters_kJ_per_mol": {"ωB97M-V": -0.2, "PBE0-D3(BJ)": -3.1, "r²SCAN-D4": -8.4, "LC-ωPBE-D3(BJ)": 4.9}}, {"form": "[Ce(C₂H₄O₂)(OH)(H₂O)₆]³⁺", "spin": "singlet", "shape": "square antiprismatic", "donors": {"carboxyl O of C₂H₄O₂": 1, "H₂O": 6, "OH": 1}, "the_ligands'_movable_protons_are_on": {"carboxyl O": 1}, "free_energy_above_it_with_no_outer_waters_kJ_per_mol": {"ωB97M-V": 6.0, "PBE0-D3(BJ)": 2.1, "r²SCAN-D4": 10.1, "LC-ωPBE-D3(BJ)": 0.0}}], "B3LYP-D4_harmonic_wavenumbers_cm⁻¹": "32 41 46 62 68 74 79 90 98 100 111 121 130 131 146 152 158 163 166 170 180 189 202 208 212 225 228 232 234 237 248 249 259 275 321 335 359 365 382 391 399 446 452 482 484 488 502 505 521 527 546 603 621 643 920 934 1022 1047 1324 1368 1397 1423 1478 1547 1555 1556 1557 1566 1567 1570 1665 3050 3135 3184 3193 3727 3738 3740 3740 3743 3745 3746 3754 3807 3820 3821 3823 3825 3827 3828", "B3LYP-D4_atoms_Å": "Ce 0.000 0.000 0.000; O 2.070 -1.066 -0.773; C 3.214 -0.753 -1.133; C 4.204 -1.761 -1.614; O 3.646 0.483 -1.097; H 4.746 -1.374 -2.488; H 3.703 -2.708 -1.848; H 4.940 -1.926 -0.810; O -1.236 2.197 -0.409; O -2.440 -0.478 -0.224; O -0.882 -1.631 1.765; O -0.002 0.351 -2.025; O 1.662 1.952 -0.021; O -0.599 1.186 2.180; O 1.776 -0.243 1.802; O -0.341 -2.359 -0.860; H 2.953 1.099 -0.722; H -1.598 2.268 -1.307; H -1.973 2.397 0.190; H -2.987 0.234 -0.594; H -2.870 -0.749 0.604; H -0.741 -2.542 1.457; H -0.453 -1.575 2.634; H 0.487 -0.143 -2.705; H 1.904 2.289 0.859; H 1.351 2.720 -0.531; H -1.501 1.010 2.496; H -0.515 2.154 2.154; H 2.246 -1.092 1.812; H 1.422 -0.120 2.698; H 0.400 -2.633 -1.426; H -1.143 -2.468 -1.396", "forms_compared_with_outer_waters": {"about": "Each is from its own search, and as DFT left it. Their free energies are by ωB97M-V and the learned potential's vibrations, and are unsure by about 10 kJ/mol. ", "forms": [{"form": "[Ce(C₂H₄O₂)(OH)(H₂O)₇]³⁺", "spin": "singlet", "shape": "capped square antiprismatic", "donors": {"carboxyl O of C₂H₄O₂": 1, "H₂O": 7, "OH": 1}, "the_ligands'_movable_protons_are_on": {"carboxyl O": 1}, "free_energy_kJ_per_mol": 0}, {"form": "[Ce(C₂H₃O₂)(H₂O)₈]³⁺", "spin": "singlet", "shape": "capped square antiprismatic", "donors": {"carboxyl O of C₂H₃O₂": 1, "H₂O": 8}, "free_energy_kJ_per_mol": 21}]}, "its_clusters_with_outer_waters": [{"hydrogen_bonds_given_to_the_outer_waters": 13, "hydrogen_bonds_taken_from_them": 4, "ωB97M-V_charge_on_them_e": 0.73, "B3LYP-D4_bonds_to_the_centre_Å": {"carboxyl O of C₂H₄O₂": [2.606], "OH": [2.06], "H₂O": [2.423, 2.488, 2.493, 2.523, 2.567, 2.576, 2.684]}, "ωB97M-V_chemical_potential_less_that_with_no_outer_waters_kJ_per_mol": -42.5}], "the_first_cluster's_B3LYP-D4_atoms_Å": "Ce 0.000 0.000 0.000; O 2.253 -0.971 -0.878; C 3.362 -0.529 -1.196; C 4.435 -1.394 -1.776; O 3.673 0.740 -1.071; H 5.416 -1.119 -1.365; H 4.464 -1.217 -2.864; H 4.215 -2.452 -1.590; O -1.622 1.920 -0.563; O -2.221 -0.919 -0.307; O -0.874 -1.425 2.100; O -0.020 0.020 -2.060; O 1.476 1.974 -0.373; O -0.500 1.461 2.051; O 1.822 -0.177 1.685; O 0.123 -2.492 -0.375; H 2.875 1.262 -0.733; H -2.102 1.801 -1.420; H -2.319 1.927 0.135; H -2.684 -0.949 -1.182; H -2.888 -0.899 0.414; H -0.628 -2.344 1.908; H -0.415 -1.180 2.935; H 0.394 -0.689 -2.635; H 1.468 2.593 0.399; H 1.301 2.564 -1.173; H -1.465 1.673 2.071; H -0.031 2.329 1.986; H 2.578 -0.815 1.618; H 1.548 -0.170 2.626; H 1.035 -2.631 -0.683; H -0.455 -2.764 -1.132; O -1.333 -3.094 -2.616; H -2.041 -2.426 -2.760; H -1.738 -3.959 -2.778; O -2.865 1.633 -3.000; H -2.073 1.849 -3.551; H -3.559 2.260 -3.254; O 0.868 3.749 1.566; H 0.292 4.281 0.964; H 1.342 4.366 2.142; O -3.559 -0.836 2.074; H -4.222 -1.441 2.439; H -2.676 -1.177 2.346; O 3.926 -1.893 1.709; H 3.913 -2.542 0.988; H 4.760 -1.413 1.586; O -3.168 1.821 1.695; H -3.749 2.465 2.127; H -3.506 0.923 1.923; O 1.054 3.667 -2.350; H 0.552 3.167 -3.035; H 0.381 4.190 -1.866; O -0.362 1.936 -3.963; H -0.168 1.206 -3.323; H -0.046 1.629 -4.826; O 0.451 -0.095 4.076; H 0.508 0.045 5.033; H 0.019 0.693 3.683; O 0.900 -1.898 -3.681; H 1.703 -2.293 -3.307; H 0.169 -2.504 -3.418; O -0.779 4.561 -0.444; H -1.175 3.657 -0.492; H -1.523 5.181 -0.437; O -3.236 -1.049 -2.790; H -3.169 -0.082 -2.998; H -4.171 -1.282 -2.891"}], "run_times": ["a search by a learned potential (OrbMol-v2, with a cheap continuum), with single points by B3LYP-D4 in C-PCM water in PySCF, 4 runs (3 to 35 atoms): 18 to 1,427 s each on 8 vCPUs (AMD EPYC, Intel Xeon).", "relaxation of the likeliest forms by B3LYP-D4 in C-PCM water, in PySCF, 5 runs (31 to 35 atoms): 658 to 2,294 s each on 16 vCPUs (AMD EPYC, Intel Xeon).", "a search by a learned potential (OrbMol-v2, with a cheap continuum), with single points and forces by B3LYP-D4 in C-PCM water in PySCF, 3 runs (31 to 35 atoms): 611 to 1,872 s each on 8 vCPUs (AMD EPYC).", "relaxation of the likeliest forms by B3LYP-D4 in C-PCM water, in PySCF, 2 runs (3 to 7 atoms): 17 to 29 s each on 4 vCPUs (AMD EPYC).", "vibrations by B3LYP-D4 in C-PCM water, in PySCF, 2 runs (3 to 7 atoms): 5 to 31 s each on 4 vCPUs (AMD EPYC).", "def2-TZVPD single points in PySCF, in four functionals in SMD water, and in ωB97M-V also in C-PCM and a vacuum, 3 runs (3 to 25 atoms): 11 to 1,342 s each on 4 vCPUs (AMD EPYC).", "def2-TZVPD single points in PySCF, in four functionals in SMD water, and in ωB97M-V also in C-PCM and a vacuum, 12 runs (26 to 35 atoms): 669 to 1,746 s each on 8 vCPUs (AMD EPYC, Intel Xeon).", "vibrations by B3LYP-D4 in C-PCM water, in PySCF, 3 runs (25 to 29 atoms): 1,240 to 2,299 s each on 16 vCPUs (AMD EPYC).", "a search of outer waters by a learned potential (OrbMol-v2, with a cheap continuum), 9 runs (43 to 68 atoms): 577 to 1,985 s each on 32 vCPUs (AMD EPYC, Intel Xeon).", "relaxation with outer waters by B3LYP-D4 in C-PCM water, in PySCF, 11 runs (61 to 68 atoms): 1,048 to 3,863 s each on 32 vCPUs (AMD EPYC, Intel Xeon).", "a search of outer waters by a learned potential (OrbMol-v2, with a cheap continuum), with a closed-shell stand-in for the centre, 6 runs (61 to 68 atoms): 1,114 to 2,277 s each on 32 vCPUs (AMD EPYC, Intel Xeon).", "relaxation with outer waters in PySCF, with no result as it ran out of memory: 476 s on 16 vCPUs (AMD EPYC).", "relaxation with outer waters by B3LYP-D4 in C-PCM water, in PySCF (64 atoms): 1,196 s on 60 vCPUs (AMD EPYC).", "def2-TZVPD single points in PySCF, in three functionals in SMD water, 6 runs (61 to 68 atoms): 1,288 to 2,202 s each on 32 vCPUs (AMD EPYC, Intel Xeon).", "vibrations with outer waters by B3LYP-D4 in C-PCM water, in PySCF, 16 runs (43 to 68 atoms): 1,061 to 5,722 s each on 32 vCPUs (AMD EPYC, Intel Xeon).", "relaxation with outer waters by B3LYP-D4 in C-PCM water, in PySCF, 3 runs (43 atoms): 378 to 845 s each on 16 vCPUs (AMD EPYC).", "def2-TZVPD single points in PySCF, in three functionals in SMD water, 3 runs (43 atoms): 897 to 1,159 s each on 8 vCPUs (AMD EPYC).", "a search by a learned potential (OrbMol-v2, with a cheap continuum and a closed-shell stand-in for the centre), with single points and forces by B3LYP-D4 in C-PCM water in PySCF (32 atoms): 1,668 s on 8 vCPUs (Intel Xeon).", "vibrations by B3LYP-D4 in C-PCM water, in PySCF, 2 runs (32 atoms): 1,683 to 1,787 s each on 32 vCPUs (AMD EPYC)."]}